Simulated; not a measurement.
{"formula": "CaLaIn", "space_group": "P6_3/mmc", "property": "optical response and colour of a metal", "method": {"name": "r²SCAN", "program": "dft", "known_error": "In our tests on 21 metals, its reflectance near 633 nm missed the measured one by 4 percentage points in the median, but by 19 to 28 in copper, TiN and AuAl₂, and in an earlier test by 38 in VN."}, "notes": ["The spectrum is that of independent particles, without local fields or spin–orbit coupling. The free electrons' damping isn't calculated, but taken as 0.1 eV. The transitions between bands are smeared by 0.1 eV, and their lifetimes, which would smooth peaks and dips, are left out.", "A reflectance is a flat surface's at normal incidence, and the colour is that of its mirror reflection in daylight. They and ε are means over polarisations. The film is free-standing and has that mean ε, and the sunlight is AM1.5G. The sphere is far smaller than the wavelength, and a value for a range is a mean over photon energy.", "r²SCAN misplaces the f levels of La, so the transitions from or to them are unreliable."], "caution": "Some of these results are doubtful; see the notes after them.", "values": {"unscreened_plasma_energy_of_free_electrons_eV": null, "polarisation_of_plasmon_and_onset": "none, as they are those of the mean ε", "lowest_plasmon_eV": null, "interband_onset_eV": null, "reflectance_percent": {"450 nm": 52, "550 nm": 57, "633 nm": 56, "650 nm": 56}, "permittivity_at_633_nm": {"ε1": -1.6, "ε2": 22}, "interband_ε2": {"0.5 eV": 26, "0.75 eV": 22, "1 eV": 25, "1.25 eV": 37, "1.5 eV": 28, "2 eV": 21, "3 eV": 8.3, "5 eV": 4.6}, "plasmonic_quality_−ε1/ε2_at_633_nm": 0.07, "colour_CIELAB": {"L*": 80, "a*": -2, "b*": 4, "C*": 5}, "sunlight_absorbed_by_an_opaque_piece_percent": 45, "daylight_through_a_10_nm_film_percent": 25, "width_of_hyperbolic_range_eV": 0.0, "absorption_of_a_small_sphere_in_water_um2_per_um3": {"400 to 700 nm": 21, "700 to 1350 nm": 4.3}, "mean_interband_ε2_from_800_to_2500_nm": 28}, "structure": {"cell": {"a": 5.603, "c": 7.108}, "sites": [["Ca", "2a", 0, 0, 0], ["La", "2c", "1/3", "2/3", 0.25], ["In", "2d", "1/3", "2/3", 0.75]], "relaxed_in": "r²SCAN", "starting_structure": "a calculated one from the Open Quantum Materials Database"}, "ground_state": {"method": "r²SCAN", "program": "dft", "energy_above_hull_meV_per_atom": 0, "magnetic_order": "none"}, "notes_on_the_results": {"notes": ["In this method it is a semimetal, whose few free carriers depend on how the Fermi level is smeared. Their plasma energy comes out about 1.1 eV (0.8 across c and 1.5 along c), which is too rough to count as a value, and the plasmon gets none either.", "Up to 8 eV, the mean ε₂ of the transitions between bands has local peaks of 41 at 1.3 eV, 7.7 at 6.0 eV and 2.0 at 7.6 eV. It is already over 1 at 0.3 eV, the lowest energy that is looked at, so no onset is given.", "At 633 nm, by axis, ε is −3.6 + 24i across c and 2.5 + 18i along c. Depending on the polarisation, it reflects 59% across c and 50% along c, a contrast of 10 points by the unrounded values.", "The absorption of a small sphere of it in water has no strong, clear peak between 0.5 and 5 eV, but rises to 117 μm² per μm³ by 5 eV. The sphere's plasmon needs ε₁ near −3.5 and a small ε₂.", "From 2.80 eV to 3.16 eV, ε₁ is negative for one polarisation and positive for another, and that is the widest of several such stretches. But to count as hyperbolic it has to be larger in size than ε₂ in both, and no such range is 0.05 eV wide. Within that stretch it comes nearest at 2.96 eV, where ε is −3.7 + 8.1i across c and 1.3 + 8.1i along c."]}, "run_times": {"this_property": ["r²SCAN single point with independent-particle optics (6 atoms, 384 k-points, 87 empty bands, k·p interpolation between the k-points): 19 min on 4 vCPUs (AMD EPYC)."]}}